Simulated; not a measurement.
{"formula": "Zr3RuZn2", "space_group": "P-3m1", "property": "Mössbauer parameters", "of": {"nucleus": "99Ru"}, "method": {"name": "r²SCAN", "program": "dft", "known_error": "In our tests its isomer shifts missed 11 measured ones by 0.06 mm/s on average, of a range of 1.9."}, "notes": ["The parameters are for atoms at rest. Velocities are for the γ ray of 89.4 keV. The coupling is eQVzz, for the excited level's tabulated quadrupole moment Q of +231 mb (Stone, IAEA, INDC(NDS)-0833, 2021).", "The isomer shift is against Ru metal, from the density at the nucleus by a straight line that is fitted to the measured shifts of 11 sites. Four of those are complex ions, which we calculated in salts of our own choice. We haven't compared this nucleus's calculated couplings with measured ones."], "values": {"sites": {"Ru": {"isomer_shift_mm_per_s": 0.12, "quadrupole_coupling_mm_per_s": 0.11, "Vzz_1e21_V_per_m2": 1.4, "asymmetry": 0, "Vzz_axis": "along c (towards a neighbouring Zr)"}}}, "structure": {"cell": {"a": 4.654, "c": 5.764}, "sites": [["Zr", "1a", 0, 0, 0], ["Zr", "2d", "1/3", "2/3", 0.3322], ["Ru", "1b", 0, 0, 0.5], ["Zn", "2d", "1/3", "2/3", 0.8252]], "relaxed_in": "r²SCAN", "starting_structure": "a calculated one from the Alexandria database"}, "ground_state": {"method": "r²SCAN", "program": "dft", "energy_above_hull_meV_per_atom": 54, "magnetic_order": "none"}, "notes_on_the_results": {"notes": ["By Löwdin's projections, Ru's d orbitals hold 7.40 electrons, and dxy + dx²−y² − (dxz + dyz)/2 − dz² is −0.01, with z along the axis of Vzz. These counts move charge from anions to cations, so they compare only between sites with like neighbours, and to about 0.03 electron. A positive imbalance makes Vzz more positive, but uneven p orbitals, which aren't counted, often outweigh it."]}, "run_times": {"this_property": ["r²SCAN single point with electric field gradients (6 atoms, 3,888 k-points): 24 s on 16 vCPUs (Intel Xeon).", "r²SCAN single point with electric field gradients (6 atoms, 2,112 k-points): 41 s on 4 vCPUs (Intel Xeon).", "r²SCAN single point (6 atoms, 972 k-points): 32 s on 4 vCPUs (Intel Xeon).", "Together these used 11 vCPU-minutes."]}}